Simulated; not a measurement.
{"formula": "KBa2Al2F11", "space_group": "I4/mmm", "property": "electric field gradients and quadrupole couplings", "method": {"name": "r²SCAN", "program": "dft", "known_error": "In our tests on 74 crystals, 83 quadrupole couplings of various elements lay typically 10% from the measured ones, and within 25% four times in five, though small ones can be far off."}, "notes": ["The gradients are for atoms at rest. Vzz is the tensor's principal value of largest size. A coupling is the size of eQVzz/h, for the isotope's tabulated quadrupole moment Q (Stone, IAEA, INDC(NDS)-0833, 2021). A site's number counts its element's sites in the structure's order.", "The remaining notes are on the crystal's structure and ground state.", "The gap of a halide in r²SCAN is typically 25 to 35% too narrow, by our tests."], "values": {"sites": {"K": {"Vzz_1e21_V_per_m2": -0.46, "asymmetry": 0.0, "isotope": "39K", "quadrupole_coupling_size_MHz": 0.673, "highest_NQR_line_MHz": 0.337}, "Ba": {"Vzz_1e21_V_per_m2": -3.53, "asymmetry": 0.0, "isotope": "137Ba", "quadrupole_coupling_size_MHz": 20.2, "highest_NQR_line_MHz": 10.1}, "Al": {"Vzz_1e21_V_per_m2": 0.76, "asymmetry": 0.0, "Vzz_axis": "along c (towards a neighbouring F)", "isotope": "27Al", "quadrupole_coupling_size_MHz": 2.69, "highest_NQR_line_MHz": 0.808}, "F1": {"Vzz_1e21_V_per_m2": 11.6, "asymmetry": 0.0}, "F2": {"Vzz_1e21_V_per_m2": 3.55, "asymmetry": 0.0}, "F3": {"Vzz_1e21_V_per_m2": 5.17, "asymmetry": 0.06}}}, "structure": {"cell": {"a": 5.802, "c": 14.756}, "sites": [["K", "2a", 0, 0, 0], ["Ba", "4d", 0, 0.5, 0.25], ["Al", "4e", 0, 0, 0.38], ["F", "2b", 0, 0, 0.5], ["F", "4e", 0, 0, 0.255], ["F", "16m", 0.2199, 0.2199, 0.3738]], "relaxed_in": "r²SCAN", "starting_structure": "a calculated one, made by putting other elements into a structure from the Materials Project or the Crystallography Open Database and relaxing it with the learned potential PET-OMat"}, "ground_state": {"method": "r²SCAN", "program": "dft", "energy_above_hull_meV_per_atom": 16, "magnetic_order": "none"}, "notes_on_the_results": {"notes": ["By Löwdin's projections, Al's p orbital along the axis of Vzz holds 0.37 electrons, and the two across it 0.38 each on average. These counts move charge from anions to cations, so they compare only between sites with like neighbours, and to about 0.03 electron. In our tests an imbalance of under 0.2 electron followed the gradient poorly."]}, "run_times": {"this_property": ["r²SCAN single point with electric field gradients (16 atoms, 147 k-points): 16 s on 4 vCPUs (Intel Xeon).", "r²SCAN single point (16 atoms, 147 k-points): 20 s on 4 vCPUs (Intel Xeon).", "Together these used 2.4 vCPU-minutes."]}}